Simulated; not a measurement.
{"formula": "Ca2Cu4Ga3", "space_group": "Cmce", "property": "electric field gradients and quadrupole couplings", "method": {"name": "r²SCAN", "program": "dft", "known_error": "In our tests on 74 crystals, 83 quadrupole couplings of various elements lay typically 10% from the measured ones, and within 25% four times in five, though small ones can be far off."}, "notes": ["The gradients are for atoms at rest. Vzz is the tensor's principal value of largest size. A coupling is the size of eQVzz/h, for the isotope's tabulated quadrupole moment Q (Stone, IAEA, INDC(NDS)-0833, 2021). A site's number counts its element's sites in the structure's order."], "caution": "Some of these results are doubtful; see the notes after them.", "values": {"sites": {"Ca": {"Vzz_1e21_V_per_m2": 1.17, "asymmetry": 0.57, "isotope": "43Ca", "quadrupole_coupling_size_MHz": 1.16, "highest_NQR_line_MHz": 0.239}, "Cu1": {"Vzz_1e21_V_per_m2": 5.58, "asymmetry": 0.03, "Vzz_axis": "at 82° to its shortest bond (to Ga)", "isotope": "63Cu", "quadrupole_coupling_size_MHz": 29.7, "highest_NQR_line_MHz": 14.8}, "Cu2": {"Vzz_1e21_V_per_m2": 0.62, "asymmetry": 0.87, "Vzz_axis": "along a", "isotope": "63Cu", "quadrupole_coupling_size_MHz": 3.28, "highest_NQR_line_MHz": 1.84}, "Ga1": {"Vzz_1e21_V_per_m2": 2.18, "asymmetry": 0.03, "isotope": "69Ga", "quadrupole_coupling_size_MHz": 9.0, "highest_NQR_line_MHz": 4.5}, "Ga2": {"Vzz_1e21_V_per_m2": 5.78, "asymmetry": 0.72, "isotope": "69Ga", "quadrupole_coupling_size_MHz": 23.9, "highest_NQR_line_MHz": 12.9}}}, "structure": {"cell": {"a": 5.579, "b": 15.412, "c": 7.081}, "sites": [["Ca", "8f", 0, 0.102, 0.4007], ["Cu", "8e", 0.25, 0.4259, 0.25], ["Cu", "8f", 0, 0.1675, -0.002], ["Ga", "4a", 0, 0, 0], ["Ga", "8e", 0.25, 0.2614, 0.25]], "relaxed_in": "r²SCAN", "starting_structure": "a calculated one from the Alexandria database"}, "ground_state": {"method": "r²SCAN", "program": "dft", "energy_above_hull_meV_per_atom": 77, "magnetic_order": "none"}, "notes_on_the_results": {"notes": ["At Cu2, a coarser mesh of k-points changes the gradient by 19%.", "By Löwdin's projections, Cu1's d orbitals hold 9.74 electrons, and dxy + dx²−y² − (dxz + dyz)/2 − dz² is −0.03, with z along the axis of Vzz; Cu2's d orbitals hold 9.71 electrons, and dxy + dx²−y² − (dxz + dyz)/2 − dz² is 0.00, with z along the axis of Vzz. These counts move charge from anions to cations, so they compare only between sites with like neighbours, and to about 0.03 electron. A positive imbalance makes Vzz more positive, but uneven p orbitals, which aren't counted, often outweigh it.", "At Ca, Ga1 and Ga2, a coarser mesh of k-points may change the gradient by up to a quarter, or by 0.04 × 10²¹ V/m² where it is small.", "Where the asymmetry is near 1, Vzz's sign and axis say little."]}, "run_times": {"this_property": ["r²SCAN single point with electric field gradients, 2 runs (18 atoms): 13 s (320 k-points) and 67 s (648 k-points) on 16 vCPUs.", "r²SCAN single point (18 atoms, 320 k-points): 28 s on 16 vCPUs (AMD EPYC).", "Together these used 29 vCPU-minutes."]}}